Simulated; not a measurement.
{"formula": "AgCu2SbTe4", "space_group": "I-42m", "property": "surface energy and work function", "of": {"face": "(1 0 1)", "terminations": ["half a plane of Te, with Ag at 0.58 Å beneath it as cut", "half a plane of Te, with Cu at 0.80 Å, Te at 1.56 Å and Sb at 2.18 Å beneath it as cut"]}, "method": {"name": "r²SCAN+rVV10 on a slab", "program": "dft", "known_error": "In our r²SCAN tests, work functions were 0.2 eV too low on average and up to 0.7 (37 faces of 16 crystals), and five elements' mean surface energies within 21% of measurement; compounds' are untested."}, "notes": ["The surface stress is rough: in our test on one face of a metal, it went from 0.8 to 1.9 N/m with the mesh and the thickness.", "The cut leaves half of one plane on each side, and a face that ends in a whole plane can have very different values.", "The cut breaks 4.7 Cu–Te (2.55 Å), 3.6 Ag–Te (2.76 Å) and 1.2 Sb–Te (2.81 Å) bonds per nm², for the two new faces together.", "The slab's two sides differ, so its energy and stress are their means, and any pair of numbers is in the order of the terminations.", "The slab is bare and stoichiometric. A learned potential (PET-OMat) chose its cut and starting positions, from which r²SCAN+rVV10 relaxed it, with its middle held. A reconstruction may have been missed, and no other thickness was tried.", "The values leave out spin–orbit coupling.", "The remaining notes are on the crystal's structure and ground state.", "r²SCAN+rVV10 puts Cu's and Ag's filled d levels too high, so such a compound's gap is typically 0.6 to 1.1 eV too narrow, and can close."], "caution": "Some of these results are doubtful; see the notes after them.", "values": {"mean_surface_energy_J_per_m2": 0.45, "work_function_eV": [5.08, 5.05], "mean_tensile_surface_stress_averaged_over_directions_N_per_m": 0.6, "outer_atoms_move_out_from_slab_middle_A": [{"Te": -0.03}, {"Te": -0.13}]}, "structure": {"cell": {"a": 6.182, "c": 12.149}, "sites": [["Ag", "2a", 0, 0, 0], ["Cu", "4d", 0, 0.5, 0.25], ["Sb", "2b", 0, 0, 0.5], ["Te", "8i", 0.2465, 0.2465, 0.1418]], "relaxed_in": "r²SCAN+rVV10", "starting_structure": "a calculated one from the Alexandria database", "slab": {"atoms": 48, "thickness_A": 16.5, "surface_cell": {"a": 6.18, "b": 13.63, "gamma": 90.0}}}, "ground_state": {"method": "r²SCAN+rVV10", "program": "dft", "energy_above_hull_meV_per_atom": 43, "magnetic_order": "none"}, "notes_on_the_results": {"notes": ["Relaxing forms new Te–Te bonds of 2.84 Å.", "It moves Te atoms by up to 1.9 Å, so the values are of a face that has rearranged, and may no longer end as it was cut.", "Another cut of this face gives 0.49 J/m², as the mean of its two sides.", "Another cut of this face gives 0.46 J/m²."]}, "run_times": {"this_property": ["The learned potential PET-OMat, first guess at the structure, which DFT may not use (8 atoms): 18 s on 4 vCPUs (Intel Xeon).", "The learned potential PET-OMat, screening and relaxations of candidate slabs, 3 runs (at most 112 atoms): from 51 s (1 face) to 4.3 min (13 faces) on 16 vCPUs, summing to 7.1 min.", "r²SCAN+rVV10 relaxation in a fixed cell (24 atoms, 25 k-points, cell with vacuum, 5 steps): 6 s on one H100 GPU.", "r²SCAN+rVV10 single point (24 atoms, 56 k-points, cell with vacuum): 60 s on 16 vCPUs (AMD EPYC).", "r²SCAN+rVV10 single point, 2 runs: 7.2 min (8 atoms, 1,064 k-points) and 17 min (16 atoms, 432 k-points) on 4 vCPUs.", "r²SCAN+rVV10 relaxation in a fixed cell, 5 runs (cell with vacuum): from 31 s (24 atoms, 36 k-points, 5 steps) to 7.4 min (48 atoms, 18 k-points, 9 steps) on 16 vCPUs, summing to 12 min.", "r²SCAN+rVV10 single point, 7 runs: from 35 s (24 atoms, 81 k-points, cell with vacuum) to 4.1 min (48 atoms, 36 k-points, cell with vacuum) on 16 vCPUs, summing to 12 min.", "r²SCAN+rVV10 single point with band energies (48 atoms, 36 k-points, bands at 14 k-points, cell with vacuum): 1.9 min on 16 vCPUs (AMD EPYC).", "Together these used 11 vCPU-hours and 6 s of an H100.", "These runs were for 6 cuts of its faces together."]}}